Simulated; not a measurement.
{"formula": "Ba4Si3Br2", "space_group": "P2_1/c", "property": "Bader charges", "method": {"name": "r²SCAN+rVV10, with Bader's analysis of the density", "program": "our DFT code", "known_error": "In our tests on over 100 crystals, our DFT code's and VASP's mean charges of an element differed by 0.01 e in the median, and by about 0.3 e at most, in perchlorates, where our DFT code's match a calculation with all the electrons."}, "notes": ["Sites are numbered by element in the order of the structure's list, and are given only where an element's atoms differ by 0.05 e or more.", "A Bader charge is not an oxidation state: in a salt it's usually smaller, and in an alloy it also counts how the atoms share the space.", "Our own script averages the atoms' charges, and gives any maximum of the density on a bond between two like atoms of a non-metal or metalloid to those atoms."], "caution": "The crystal's structure or ground state is in some doubt; see the notes after the results.", "structure": {"cell": {"a": 15.03, "b": 8.83, "c": 8.817, "beta": 101.93}, "sites": [["Ba", "4e", 0.044, 0.2114, 0.0215], ["Ba", "4e", 0.1478, 0.558, 0.8734], ["Ba", "4e", 0.332, 0.6634, 0.2654], ["Ba", "4e", 0.3504, 0.1768, 0.1195], ["Si", "4e", 0.0884, 0.5631, 0.2409], ["Si", "4e", 0.1868, 0.5678, 0.4933], ["Si", "4e", 0.1999, 0.1321, 0.8042], ["Br", "4e", 0.3676, 0.9939, 0.4488], ["Br", "4e", 0.4925, 0.6394, 0.6335]], "relaxed_in": "r²SCAN+rVV10", "starting_structure": "a measured one from the Crystallography Open Database"}, "values": {"mean_charges_e": {"Ba": 1.26, "Si": -1.14, "Br": -0.81}, "charges_of_unlike_sites_e": {"Ba1": 1.12, "Ba2": 1.22, "Ba3": 1.33, "Ba4": 1.37}, "mean_basin_volumes_Å3": {"Ba": 28.6, "Si": 33.0, "Br": 36.3}}, "ground_state": {"method": "r²SCAN+rVV10", "program": "our DFT code", "energy_above_hull_meV_per_atom": 0, "magnetic_order": "none"}, "notes_on_the_results": {"notes": ["The remaining notes are on the crystal's structure and ground state.", "In r²SCAN+rVV10, a gap as narrow as this crystal's is often half the real one, or less."]}, "run_times": {"this_property": ["Our DFT code, r²SCAN+rVV10 single point with Bader charges (36 atoms, 36 k-points): 65 s on 16 vCPUs (AMD EPYC)."]}}